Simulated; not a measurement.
{"formula": "AgBiW2O8", "space_group": "I-4", "property": "relaxed structure and formation energy", "method": {"name": "r²SCAN", "program": "dft", "known_error": "On oxides and halides in our tests, it missed measured formation enthalpies by 0.07 eV per atom and volumes by 1% on average. Its competing phases and elements may have used any of our builds. Put on one zero, their energies agreed within 0.13 meV per atom in nine of ten, but about one magnetic run in fifty ended in another state."}, "notes": ["A learned potential took the relaxation's first steps, and DFT finished it. No distortion of lower symmetry was looked for, except any that an order of spins or orbitals brings, so the crystal may be unstable against one.", "The values with spin–orbit coupling rest on a further run, with no atom moved. All the others leave it out. In our tests on four compounds of Pb, formation energies lay 0.12 eV per atom below measured enthalpies on average without the coupling, and 0.03 below with it.", "The hull is built from a list of measured and predicted phases of these elements, in the same method. Most of those were relaxed by a learned potential and then loosely by DFT, which in a few left the potential's cell as it was.", "In our tests the cohesive energies of 22 transition metals missed by 0.4 eV per atom on average, and a compound carries its elements' errors in proportion.", "Without spin–orbit coupling, which lowers free atoms of Tl, Pb, Bi and Po, the cohesive energy is too high.", "A label such as W1 counts that element's sites, in the structure's order.", "The formation energy is relative to fcc Ag, rhombohedral Bi, bcc W and O₂ molecules.", "r²SCAN puts Cu's and Ag's filled d levels too high, so such a compound's gap is typically 0.8 to 1.5 eV too narrow, and can close.", "With spin–orbit coupling a gap in r²SCAN is usually too narrow, so it needn't be nearer the real one than the gap without."], "structure": {"cell": {"a": 5.311, "c": 11.467}, "sites": [["Ag", "2a", 0, 0, 0], ["Bi", "2c", 0, 0.5, 0.25], ["W", "2b", 0, 0, 0.5], ["W", "2d", 0, 0.5, 0.75], ["O", "8g", 0.1457, 0.237, 0.4116], ["O", "8g", 0.1592, 0.7371, 0.8331]], "relaxed_in": "r²SCAN", "before_relaxation": {"source": "a calculated one from the Open Quantum Materials Database", "space_group": "I-4", "cell": {"a": 5.288, "c": 11.388}, "sites": [["Ag", "2a", 0, 0, 0], ["Bi", "2c", 0, 0.5, 0.25], ["W", "2b", 0, 0, 0.5], ["W", "2d", 0, 0.5, 0.75], ["O", "8g", 0.1533, 0.2375, 0.4104], ["O", "8g", 0.163, 0.7393, 0.8348]]}}, "values": {"formation_energy_eV_per_atom": -1.874, "energy_above_hull_meV_per_atom": 11, "cohesive_energy_eV_per_atom": 5.52, "band_gap_eV": 2.76, "gap_is_direct": false, "least_direct_gap_eV": 2.85, "density_g_per_cm3": 8.34, "volume_Å3_per_atom": 13.48, "magnetic_order": "none", "formation_energy_with_spin_orbit_eV_per_atom": -1.816, "band_gap_with_spin_orbit_eV": 2.13, "least_direct_gap_with_spin_orbit_eV": 2.21, "dimensions_of_bonding": 3, "is_polar": false, "nearest_neighbours_Å": {"W–O": 1.79, "Bi–O": 2.45, "Ag–O": 2.52}, "neighbours": {"Ag": "8 O (4 at 2.52 and 4 at 2.55 Å) [AgO₈ triangular dodecahedron]", "Bi": "8 O (4 at 2.45 and 4 at 2.48 Å) [BiO₈ triangular dodecahedron]", "W1": "4 O at 1.79 Å [WO₄ tetrahedron]", "W2": "4 O at 1.79 Å [WO₄ tetrahedron, angles 106 to 116°]", "O1": "1 W at 1.79 Å, 1 Bi at 2.45 Å and 1 Ag at 2.55 Å", "O2": "1 W at 1.79 Å, 1 Bi at 2.48 Å and 1 Ag at 2.52 Å"}, "shortest_distances_of_other_pairs_Å": {"Ag–W": 3.76, "Bi–W": 3.76, "Ag–Bi": 3.91, "W–W": 3.91}, "lowest_mixture_of_other_formulas": [{"formula": "Bi2W2O9", "space_group": "Pbcn", "share_of_atoms": 0.542, "formation_energy_eV_per_atom": -1.993, "structure_is_from": "the Materials Project"}, {"formula": "Ag2W2O7", "space_group": "P-1", "share_of_atoms": 0.458, "formation_energy_eV_per_atom": -1.746, "structure_is_from": "the Materials Project"}], "energy_above_that_mixture_meV_per_atom": 6}, "notes_on_the_results": {"notes": ["Through its 8 O, Ag shares edges with 4 Bi, and corners with 8 W. Through its 8 O, Bi shares edges with 4 Ag, and corners with 8 W. Through its 4 O, each W shares corners with 4 Ag and 4 Bi.", "The crystal lies 11 meV per atom above another structure of this formula, one from the Materials Project in space group C2/m. That structure has a formation energy of −1.885 eV per atom and 13.4 Å³ per atom, and is listed with 24 atoms in its primitive cell. On its own mesh of k-points, that structure's gap is 3.0 eV in r²SCAN. The Materials Project or the COD lists a sample in that space group.", "No moments survive from a start with parallel spins.", "The band gap is indirect, from the zone-boundary point k = (0, 0, 1) to a point near k = (0.49, 0.03, 0). The least direct gap lies at a point near k = (0.5, 0, 0). Here k is in the reciprocal axes of the conventional cell."]}, "run_times": {"relaxation_and_ground_state": ["The learned potential PET-MAD, first guess at the structure, which DFT may not use (12 atoms): 14 s on 4 vCPUs (AMD EPYC).", "r²SCAN single point, 3 runs (12 atoms): from 6 s (36 k-points) to 13 s (245 k-points) on 4 vCPUs (AMD EPYC), summing to 32 s.", "r²SCAN relaxation (12 atoms, 75 k-points, 5 steps): 14 s on 4 vCPUs (AMD EPYC).", "r²SCAN single point with band energies, 2 runs (12 atoms, 75 k-points): 11 s (bands at 24 k-points) and 18 s (bands at 82 k-points) on 4 vCPUs (AMD EPYC).", "r²SCAN+SOC single point with band energies, 2 runs (12 atoms, 36 k-points): 9 s (bands at 12 k-points) and 13 s (with a search for the band edges over many further k-points) on 16 vCPUs (AMD EPYC).", "Together these used 12 vCPU-minutes."]}}